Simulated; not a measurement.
{"formula": "Ti4Fe5Ga", "space_group": "P4/mmm", "property": "relaxed structure and formation energy", "method": {"name": "r²SCAN", "program": "dft", "known_error": "On magnetic metals in our tests, it missed measured formation enthalpies by 0.08 eV per atom and volumes by 2% on average. Its competing phases and elements may have used any of our builds. Put on one zero, their energies agreed within 0.13 meV per atom in nine of ten, but about one magnetic run in fifty ended in another state."}, "notes": ["A learned potential took the relaxation's first steps, and DFT finished it. No distortion of lower symmetry was looked for, except any that an order of spins or orbitals brings, so the crystal may be unstable against one.", "The hull is built from a list of measured and predicted phases of these elements, in the same method. Most of those were relaxed by a learned potential and then loosely by DFT, which in a few left the potential's cell as it was.", "In our tests the cohesive energies of 22 transition metals missed by 0.4 eV per atom on average, and a compound carries its elements' errors in proportion.", "The states at the Fermi level are averaged over about 0.1 eV.", "A label such as Ti1 counts that element's sites, in the structure's order.", "The formation energy is relative to ω-Ti (lower in r²SCAN than its usual form), ferromagnetic bcc Fe and α-Ga.", "Our list of phases has no other structure of this formula, so none was compared.", "r²SCAN puts the magnetic metals Cr, Fe and Co too low in energy beside many of their compounds, so one that has been made can seem unstable, most of all where that element is among its competing phases. In our tests, the formation energies of CoSb, Co₂P, Zr₂Co, HfCo₂, FeGe, FeSi and Cr₃Si lay about 0.1 to 0.2 eV per atom above measured ones, but those of Pt's alloys with Cr or Fe (CrPt₃, FePt, FePt₃ and Fe₃Pt) lay about as far below."], "caution": "Some of these results are doubtful; see the notes after them.", "values": {"formation_energy_eV_per_atom": -0.18, "energy_above_hull_meV_per_atom": 112, "cohesive_energy_eV_per_atom": 4.67, "band_gap_eV": 0.0, "states_at_fermi_level_per_eV_per_atom": 0.23, "unenhanced_sommerfeld_coefficient_mJ_per_K2_per_mol_of_atoms": 0.53, "density_g_per_cm3": 7.17, "volume_Å3_per_atom": 12.51, "magnetic_order": "antiferromagnetic", "kind_of_order_is_decided_in_this_method": false, "net_moment_μB_per_formula_unit": 0.0, "dimensions_of_bonding": 3, "is_polar": false, "nearest_neighbours_Å": {"Ti–Fe": 2.5, "Fe–Ga": 2.52}, "neighbours": {"Ti1": "8 Fe (4 at 2.52 and 4 at 2.55 Å) and 6 Ti (4 at 2.94 and 2 at 2.96 Å)", "Ti2": "8 Fe (4 at 2.50 and 4 at 2.58 Å), 1 Ga at 2.81 Å and 5 Ti (4 at 2.94 and 1 at 2.96 Å)", "Fe1": "8 Ti at 2.55 Å and 6 Fe (2 at 2.91 and 4 at 2.94 Å)", "Fe2": "8 Ti (4 at 2.52 and 4 at 2.58 Å) and 6 Fe (1 at 2.91, 1 at 2.92 and 4 at 2.94 Å)", "Fe3": "4 Ti at 2.50 Å, 4 Ga at 2.52 Å and 6 Fe (1 at 2.85, 1 at 2.92 and 4 at 2.94 Å)", "Ga": "8 Fe at 2.52 Å, 2 Ti at 2.81 Å and 4 Ga at 2.94 Å"}, "lowest_mixture_of_other_formulas": [{"formula": "TiFe2", "space_group": "Fd-3m", "share_of_atoms": 0.686, "formation_energy_eV_per_atom": -0.218, "structure_is_by_analogy": true}, {"formula": "Ti5Ga3", "space_group": "I4/mcm", "share_of_atoms": 0.229, "formation_energy_eV_per_atom": -0.507, "structure_is_from": "the Materials Project"}, {"formula": "Ti2Fe3Ga", "space_group": "P6_3/mmc", "share_of_atoms": 0.086, "formation_energy_eV_per_atom": -0.316, "structure_is_by_analogy": true}], "energy_above_that_mixture_meV_per_atom": 112}, "structure": {"cell": {"a": 2.937, "c": 14.504}, "sites": [["Ti", "2g", 0, 0, 0.102], ["Ti", "2g", 0, 0, 0.306], ["Fe", "1c", 0.5, 0.5, 0], ["Fe", "2h", 0.5, 0.5, 0.2008], ["Fe", "2h", 0.5, 0.5, 0.4018], ["Ga", "1b", 0, 0, 0.5]], "relaxed_in": "r²SCAN", "before_relaxation": {"source": "a calculated one from the Alexandria database", "space_group": "P4/mmm", "cell": {"a": 2.951, "c": 14.559}, "sites": [["Ti", "2g", 0, 0, 0.1022], ["Ti", "2g", 0, 0, 0.3066], ["Fe", "1c", 0.5, 0.5, 0], ["Fe", "2h", 0.5, 0.5, 0.2007], ["Fe", "2h", 0.5, 0.5, 0.4012], ["Ga", "1b", 0, 0, 0.5]]}}, "notes_on_the_results": {"notes": ["The TiFe₂ in the mixture lies 7 meV per atom below a measured form, which is in space group P6_3/mmc (COD 1539904).", "The relaxed crystal is itself among the listed phases, one from Alexandria.", "The magnetic order is undecided, since the lowest states are too close to rank with confidence. DFT often gives a metal weak moments that the real one lacks, so this one's may not be real.", "Its electrons could fill whole bands, but these overlap the next by at least 1.10 eV."]}, "run_times": {"relaxation_and_ground_state": ["The learned potential PET-OMat, first guess at the structure, which DFT may not use (10 atoms): 12 s on 4 vCPUs (AMD EPYC).", "r²SCAN single point, 2 runs (10 atoms, spin-polarised): 43 s (64 k-points) and 66 s (256 k-points, light settings) on 4 vCPUs (Intel Xeon).", "r²SCAN relaxation, 10 runs (spin-polarised): from 11 s (10 atoms, 324 k-points, 5 steps) to 37 s (10 atoms, 864 k-points, 4 steps) on 16 vCPUs (Intel Xeon), summing to 4.1 min.", "r²SCAN single point, 19 runs: from 10 s (10 atoms, 288 k-points, light settings) to 63 s (20 atoms, 144 k-points, spin-polarised, light settings) on 4 vCPUs (Intel Xeon), summing to 12 min.", "r²SCAN single point, 5 runs (spin-polarised): from 22 s (20 atoms, 144 k-points, light settings) to 33 s (20 atoms, 432 k-points) on 16 vCPUs (Intel Xeon), summing to 2.2 min.", "r²SCAN single point with band energies (20 atoms, 432 k-points, bands at 103 k-points, spin-polarised): 1.7 min on 16 vCPUs (Intel Xeon).", "Together these used 3.1 vCPU-hours."]}}